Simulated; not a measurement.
{"formula": "K2CuP4O12", "space_group": "Cc", "property": "surface energy and band edges", "of": {"face": "(0 1 0)", "termination": "2 O, with 2 P at 1.48 Å beneath it as cut"}, "method": {"name": "r²SCAN on a slab, with HSE06 for the band edges that are marked so", "program": "dft", "known_error": "Magnets with a gap are untested, and on ten faces of other crystals ionisation energies were on average 0.8 eV too low in r²SCAN and 0.4 eV off in HSE06, and up to 1.7 and 1.1 too low."}, "notes": ["The slab was started in the crystal's magnetic order, and no other was tried at the face.", "The band edges are the crystal's own, and leave out the face's states in the gap.", "The moments are sizes, for each element's outermost atoms, however deep those lie. Each is within a sphere whose radius is about 0.4 of its atom's shortest bond, so a change in that bond at the face changes the value by that alone.", "The cut isn't flat, but goes round some atoms.", "The cut breaks 11.7 K–O (2.76 to 3.31 Å) and 4.7 Cu–O (1.94 to 1.96 Å) bonds per nm², for the two new faces together.", "The slab's atoms weren't shaken in DFT, so any distortion that orders the orbitals at the face may have been missed. In our tests with a U on six faces whose ions have a choice of orbitals, shaking lowered two surface energies, by 12 and 23%.", "The slab is bare and stoichiometric. A learned potential (PET-OMat) chose its cut and starting positions, from which r²SCAN relaxed it, with its middle held. A reconstruction may have been missed.", "The remaining notes are on the crystal's structure and ground state.", "r²SCAN can choose the wrong magnetic order, or give one to a crystal that really has none."], "caution": "Some of these results are doubtful; see the notes after them.", "values": {"surface_energy_J_per_m2": 0.59, "ionisation_energy_eV": 8.13, "electron_affinity_eV": 6.36, "ionisation_energy_hse06_eV": 9.96, "electron_affinity_hse06_eV": 5.29, "gap_at_face_eV": 0.53, "filled_surface_states_above_valence_top_eV": 0.16, "empty_surface_states_below_conduction_bottom_eV": 1.08, "tensile_surface_stress_averaged_over_directions_N_per_m": 0.4, "outer_atoms_move_out_from_slab_middle_A": {"O": 0.0}, "moment_within_spheres_of_topmost_atoms_μB": {"Cu": 0.65}, "their_moment_within_spheres_in_the_crystal_μB": {"Cu": 0.75}}, "structure": {"cell": {"a": 10.908, "b": 12.197, "c": 7.946, "beta": 100.23}, "sites": [["K", "4a", 0, 0.1285, 0], ["K", "4a", 0.1964, 0.361, 0.8059], ["Cu", "4a", 0.3636, 0.159, 0.1501], ["P", "4a", 0.0268, 0.1583, 0.48], ["P", "4a", 0.1834, 0.3144, 0.3223], ["P", "4a", 0.2477, 0.0698, 0.7317], ["P", "4a", 0.4799, 0.074, 0.5944], ["O", "4a", -0.0023, 0.353, 0.9519], ["O", "4a", 0.0777, 0.2238, 0.3306], ["O", "4a", 0.0988, 0.4176, 0.2472], ["O", "4a", 0.1458, 0.0877, 0.5621], ["O", "4a", 0.2158, 0.1354, 0.8745], ["O", "4a", 0.2533, 0.2793, 0.1843], ["O", "4a", 0.2524, 0.3438, 0.4929], ["O", "4a", 0.2621, 0.0521, 0.2489], ["O", "4a", 0.3699, 0.1231, 0.6802], ["O", "4a", 0.4326, 0.419, 0.8911], ["O", "4a", 0.4622, 0.0466, 0.0643], ["O", "4a", 0.4957, 0.2645, 0.1131]], "relaxed_in": "r²SCAN", "starting_structure": "a calculated one from the Materials Project", "slab": {"atoms": 114, "thickness_A": 18.3, "surface_cell": {"a": 7.95, "b": 10.91, "gamma": 79.8}}}, "ground_state": {"method": "r²SCAN", "program": "dft", "energy_above_hull_meV_per_atom": 0, "magnetic_order": "ferromagnetic", "kind_of_order_is_decided_in_this_method": false}, "notes_on_the_results": {"notes": ["Relaxing moves Cu atoms by up to 1.1 Å, so the values are of a face that has rearranged, and may no longer end as it was cut.", "The surface stress isn't converged with thickness: a thinner slab gives 0.6 N/m.", "The remaining notes are on the crystal's structure and ground state.", "The magnetic order is undecided, since the lowest states are too close to rank with confidence.", "Without a U, the gap in r²SCAN of a compound with moments on an open d shell can be several times too narrow."]}, "run_times": {"this_property": ["The learned potential PET-OMat, first guess at the structure, which DFT may not use (38 atoms): 16 s on 4 vCPUs (AMD EPYC).", "The learned potential PET-OMat, screening and relaxations of candidate slabs, 5 runs: from 8 s (at most 96 atoms) to 15 min (at most 200 atoms, 8 faces) on 16 vCPUs, summing to 29 min.", "r²SCAN single point, 14 runs (spin-polarised): from 18 s (38 atoms, 28 k-points) to 12 min (228 atoms, 9 k-points, cell with vacuum) on 16 vCPUs, summing to 55 min.", "r²SCAN single point (38 atoms, 24 k-points, spin-polarised): 1.8 min on 4 vCPUs (Intel Xeon Platinum 8488C).", "r²SCAN single point, 2 runs (spin-polarised): 4 s (38 atoms, 72 k-points) and 6 s (76 atoms, 12 k-points, cell with vacuum) on one H100 GPU.", "r²SCAN single point (228 atoms, 25 k-points, spin-polarised, cell with vacuum): 40 min on 32 vCPUs (Intel Xeon).", "r²SCAN relaxation in a fixed cell, 5 runs (spin-polarised, cell with vacuum): from 1.7 min (76 atoms, 4 k-points, 9 steps) to 9.7 min (152 atoms, 4 k-points, 9 steps) on 16 vCPUs, summing to 24 min.", "r²SCAN relaxation in a fixed cell (76 atoms, 6 k-points, spin-polarised, cell with vacuum, 9 steps): 10 s on one H100 GPU.", "r²SCAN single point with band energies, 4 runs (spin-polarised): from 14 s (38 atoms, 18 k-points, bands at 1 k-point) to 39 min (228 atoms, 9 k-points, bands at 12 k-points, cell with vacuum) on 16 vCPUs, summing to 53 min.", "HSE06 single point with band energies (38 atoms, 18 k-points, bands at 2 k-points, spin-polarised): 3.0 min on 16 vCPUs (Intel Xeon).", "HSE06 single point, 3 runs (spin-polarised, cell with vacuum): from 3.1 min (76 atoms, 4 k-points) to 60 min (152 atoms, 4 k-points) on 16 vCPUs, summing to 78 min.", "Together these used 86 vCPU-hours and 21 s of an H100.", "These runs were for 3 cuts of its faces together."]}}